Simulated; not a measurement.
{"formula": "C7H7CuINO", "space_group": "P2_12_12_1", "property": "band gap", "method": {"name": "HSE06, without phonons or spin–orbit coupling, but for the values that name the coupling", "program": "dft", "known_error": "In our tests on 80 compounds of Cu or Ag, HSE06 missed the measured gap by 0.35 eV on average, and was usually too narrow."}, "notes": ["The change that spin–orbit coupling makes to the gap is from HSE06 made self-consistent with it.", "The remaining notes are on the crystal's structure and ground state.", "r²SCAN binds monovalent Cu in halides too weakly against divalent Cu and the metal, by 0.3 to 0.5 eV for each Cu atom in our tests against measurement. So it makes the real CuCl, CuBr and CuI unstable, and halides with less Cu too stable."], "caution": "The crystal's structure or ground state is in some doubt; see the notes after the results.", "values": {"band_gap_eV": 1.49, "gap_type": "direct", "valence_top_at": "Γ", "conduction_bottom_at": "Γ", "least_direct_gap_eV": 1.49, "band_gap_with_spin_orbit_eV": 1.43, "least_direct_gap_with_spin_orbit_eV": 1.43}, "structure": {"cell": {"a": 3.95, "b": 8.152, "c": 25.823}, "sites": [["N", "4a", -0.0277, 0.069, 0.0928], ["H", "4a", 0.1634, 0.1697, 0.3841], ["H", "4a", 0.1704, 0.0173, 0.3017], ["H", "4a", 0.2707, 0.3862, 0.4484], ["H", "4a", 0.1488, -0.032, 0.7088], ["H", "4a", 0.1873, 0.4943, 0.1587], ["H", "4a", 0.2781, 0.7669, 0.6402], ["H", "4a", 0.2826, 0.5493, 0.7264], ["Cu", "4a", -0.0688, 0.2333, 0.0354], ["C", "4a", 0.1356, 0.4138, 0.4129], ["C", "4a", -0.074, 0.7929, 0.1236], ["C", "4a", 0.1049, 0.5312, 0.1975], ["C", "4a", 0.106, 0.832, 0.1684], ["C", "4a", 0.2912, 0.0058, 0.675], ["C", "4a", 0.1373, 0.1073, 0.1368], ["C", "4a", 0.2057, 0.7054, 0.2073], ["O", "4a", 0.1237, 0.2554, 0.7448], ["I", "4a", -0.0608, 0.055, 0.9511]], "relaxed_in": "r²SCAN+rVV10", "starting_structure": "a measured one from the Crystallography Open Database"}, "ground_state": {"method": "r²SCAN+rVV10", "program": "dft", "energy_above_hull_meV_per_atom": 218, "band_gap_eV": 0.66, "band_gap_with_spin_orbit_eV": 0.63, "magnetic_order": "none"}, "notes_on_the_results": {"notes": ["The remaining notes are on the crystal's structure and ground state.", "The crystal's relaxation moved far from the starting structure.", "Its volume ends 8% smaller than in the measured structure from which it began. The calculation leaves out thermal and zero-point expansion."]}, "run_times": {"this_property": ["HSE06 single point with band energies (72 atoms, 15 k-points, bands at 7 k-points): 66 s on 32 vCPUs (AMD EPYC).", "HSE06 single point (72 atoms, 10 k-points): 44 s on 32 vCPUs (AMD EPYC).", "HSE06+SOC single point (72 atoms, 10 k-points): 7.0 min on 32 vCPUs (Intel Xeon).", "Together these used 4.7 vCPU-hours."]}}